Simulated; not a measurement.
{"material": "ZrO2 with Ca on 3.12% of the cation sites and compensating vacancies on 1.56% of the O sites, as a (001) film at +1% biaxial strain", "wanted": "its permittivity, stiffness and piezoelectric constants", "series": ["Fluorite oxides with 1 Ca on cation sites and 1 anion vacancy, in a cell of 32 formula units, as a (001) film at +1% strain: the host changes", "ZrO2 with 1 X on cation sites and 1 anion vacancy, in a cell of 32 formula units, as a (001) film at +1% strain: the element X changes", "ZrO2 with 1 Ca on cation sites and 1 anion vacancy, in a cell of 32 formula units, as a (001) film: the strain changes"], "method": "Plane-wave PAW DFT in our DFT code, at 0 K, in a neutral periodic cell of 32 formula units, Zr31CaO63, with a smooth cutoff centred at 570 eV (510 in HSE06). Structures were searched with the learned potential PET-MAD, and relaxed on the forces of r²SCAN+rVV10. The cations are in one fixed quasi-random arrangement. Vacancies and guest anions are on the lowest sites that a search of each stress-free phase found. The search for the tetragonal phase leans against forms in which Hf and Zr lose their eighth bond, so such a form can lie lower. The film is a bulk cell with no surfaces, whose plane is held at this strain from the same composition's stress-free polar phase (positive is tensile). It can stretch and shear out of that plane. The other phases are clamped to that plane, each in the lowest of the orientations that fit it best. One that wasn't found may last in an orientation that fits less well. Values in r²SCAN, PBEsol and LDA are each relaxed again in that functional, on its own lattice. Gaps are between the last filled and the first empty level on four k-points that include Γ, after a search for lower electronic states, and HSE06's are on the r²SCAN+rVV10 structures. Optical permittivities and Born charges are by perturbation theory, on k-points that our DFT code refines. The ions' harmonic response, the stiffness and the Berry phases are by finite differences on the k-point (¼, ¼, ¼).", "definitions": "Permittivities are relative and at fixed strain, stiffnesses are at fixed field, and piezoelectric constants are the proper ones. All are those of one domain, with no part from moving walls, hopping defects or a change of phase. Axes 1, 2 and 3 are x, y and z, which lie along or near each cell's a, b and c. In the polar phase a is the long axis, and c points along the polarisation as counted from the fluorite structure. The tetragonal phase has a cell like the fluorite's, and its fourfold axis is that of its largest shift, which is usually a. d33f is along the normal of the film, with the plane across it clamped. A mean is a third of the trace. Stiffnesses are the slopes of the stress in the strained state, and C13 is that of σ3. The effective polar frequency is that at which one vibration with all the Born charges' strength would give the ions' part of the permittivity. The shifts are means along axis 3, for a field or a strain along it, and linearity is tested only there. Coordinations are Hoppe's effective ones.", "known_errors": ["Mean errors of r²SCAN+rVV10 against measurements at room temperature, with marks that were set beforehand: monoclinic and polar fluorites' static permittivity, 17% on 4 values (mark 25%); bulk yttria-stabilised zirconia's static permittivity, 21% on 4 values (mark 20%) and 44% on 1 change with doping, which misses; doped tetragonal and cubic films' static permittivity, 41% on 6 values (mark 25%), which misses; yttria-stabilised zirconia's optical permittivity, 9% on 1 value (mark 10%).", "For HfO2 and its alloys alone, the sizes were off by these amounts: static permittivity −31 to +145% (8 values).", "For ZrO2 and its alloys alone, the sizes were off by these amounts: static permittivity −11 to +27% (6 values); optical permittivity +9% (1 value).", "Laboratories differ by up to about half on these permittivities. Stiffnesses, piezoelectric constants, strained films and uncompensated vacancies weren't checked against measurements.", "Against denser k-meshes, in one or two doped cells, the semilocal permittivities, stiffnesses and e33 moved by 0.2% at most, and the shears' e by under 2%, but the one k-point splits tetragonal HfO2's two equal principal values by up to 6%.", "In 16 polar cells VASP, along our DFT code's patterns of shifts, differed on average by 2.9% in the ions' part of ε33, 3.7% in e33 and 0.6% in C33.", "In 3 doped hafnias, the standard deviation between two or three quasi-random arrangements was 0 to 2% in the monoclinic phase's mean static permittivity, 1 to 5% in the polar one's, 18 to 39% in the tetragonal one's and 7 to 43% in e33.", "In 5 doped zirconias, the standard deviation between two or three quasi-random arrangements was 0 to 1% in the monoclinic phase's mean static permittivity, 1 to 10% in the polar one's, 2 to 7% in the tetragonal one's and 3 to 32% in e33."], "phases": {"polar orthorhombic (Pca2₁)": {"mean_static_permittivity": {"r²SCAN+rVV10": 26.1, "r²SCAN": 27.1, "PBEsol": 27.5, "LDA": 25.5}, "static_permittivity_normal_to_the_film": {"r²SCAN+rVV10": 28.4, "r²SCAN": 29.4, "PBEsol": 29.2, "LDA": 27.1}, "static_permittivity_11_22_33": {"r²SCAN+rVV10": [22.0, 28.0, 28.4], "r²SCAN": [22.4, 29.4, 29.4], "PBEsol": [23.3, 30.1, 29.2], "LDA": [21.9, 27.6, 27.1]}, "mean_optical_permittivity": {"r²SCAN+rVV10": 4.98, "r²SCAN": 4.96, "PBEsol": 5.43, "LDA": 5.42}, "e33_C_per_m2": {"r²SCAN+rVV10": -1.79, "r²SCAN": -1.62, "PBEsol": -1.68, "LDA": -1.87}, "e31_C_per_m2": {"r²SCAN+rVV10": -1.93, "r²SCAN": -2.28, "PBEsol": -1.82, "LDA": -1.3}, "e32_C_per_m2": {"r²SCAN+rVV10": -1.94, "r²SCAN": -1.96, "PBEsol": -1.82, "LDA": -1.71}, "e15_C_per_m2": {"r²SCAN+rVV10": -0.34, "r²SCAN": -0.41, "PBEsol": -0.35, "LDA": -0.24}, "e24_C_per_m2": {"r²SCAN+rVV10": 0.62, "r²SCAN": 0.61, "PBEsol": 0.66, "LDA": 0.67}, "d33f_pm_per_V": {"r²SCAN+rVV10": -5.04, "r²SCAN": -4.53, "PBEsol": -4.9, "LDA": -5.31}, "C11_C22_C33_GPa": {"r²SCAN+rVV10": [316, 363, 354], "r²SCAN": [288, 361, 357], "PBEsol": [308, 352, 343], "LDA": [351, 372, 353]}, "C23_C13_C12_GPa": {"r²SCAN+rVV10": [115, 96, 114], "r²SCAN": [115, 86, 101], "PBEsol": [115, 97, 114], "LDA": [123, 116, 137]}, "C44_C55_C66_GPa": {"r²SCAN+rVV10": [80, 73, 104], "r²SCAN": [78, 66, 98], "PBEsol": [75, 69, 99], "LDA": [80, 79, 109]}, "gap_eV": {"r²SCAN+rVV10": 3.86, "r²SCAN": 3.93, "PBEsol": 3.48, "LDA": 3.43, "HSE06": 5.0}, "lattice_constants_A": {"r²SCAN+rVV10": [5.326, 5.115, 5.071], "r²SCAN": [5.341, 5.127, 5.087], "PBEsol": [5.312, 5.105, 5.058], "LDA": [5.266, 5.07, 5.016]}, "what_explains_them_in_r²SCAN+rVV10": {"volume_per_cation_site_A3": 34.54, "density_g_per_cm3": 5.823, "by_element": {"Ca": {"coordination": 6.0, "bond_A": 2.312, "bader_charge_e": 1.58, "mean_born_charge_e": 2.55, "shift_against_O_pm_per_MV_per_cm": 1.07, "shift_against_O_pm_per_percent_of_strain": -2.19}, "Zr": {"coordination": 6.6, "bond_A": 2.149, "bader_charge_e": 2.69, "mean_born_charge_e": 5.34, "shift_against_O_pm_per_MV_per_cm": 1.0, "shift_against_O_pm_per_percent_of_strain": -1.27}, "O": {"coordination": 3.4, "bond_A": 2.151, "bader_charge_e": -1.35, "mean_born_charge_e": -2.67}}, "mean_stress_in_the_plane_GPa": 4.1, "anions'_mean_polar_shift_A": 0.266, "vacancies'_and_guest_anions'_sites": [{"what": "anion vacancy", "bonded_sites": ["Ca", "Zr", "Zr"], "nearest_dopant_A": 2.1}], "effective_polar_frequency_per_cm": 292, "ions'_part_of_the_permittivity_33": {"linear": 23.5, "between fields of ±1 MV/cm": 23.5}, "with_the_ions_clamped": {"e33_C_per_m2": 0.59, "C33_GPa": 406}, "ions'_part_of_e33_C_per_m2": {"linear": -2.38, "between strains of ±0.5%": -2.38}}}, "tetragonal (P4₂/nmc)": {"orientation": "It has its fourfold axis in the film's plane.", "mean_static_permittivity": {"r²SCAN+rVV10": 63.2, "LDA": 52.4}, "static_permittivity_normal_to_the_film": {"r²SCAN+rVV10": 82.0, "LDA": 65.2}, "static_permittivity's_principal_values": {"r²SCAN+rVV10": [19.0, 74.0, 96.5], "LDA": [20.5, 63.2, 73.5]}, "mean_optical_permittivity": {"r²SCAN+rVV10": 4.99, "LDA": 5.45}, "gap_eV": {"r²SCAN+rVV10": 4.29, "LDA": 3.84, "HSE06": 5.42}, "lattice_constants_A": {"r²SCAN+rVV10": [5.326, 5.115, 5.064], "LDA": [5.266, 5.07, 5.005]}, "share_of_Hf_and_Zr_with_eight_bonds_of_those_that_vacancies_allow": {"r²SCAN+rVV10": 1.0, "LDA": 1.0}, "no_value": {"r²SCAN": "It relaxed to a structure nearer to the monoclinic phase. It ended 0.10 Å rms from the pure monoclinic phase, with 0 atoms over 0.7 Å from its sites, and 13% of the way to the tetragonal phase.", "PBEsol": "It relaxed to a structure nearer to the monoclinic phase. It ended 0.09 Å rms from the pure monoclinic phase, with 0 atoms over 0.7 Å from its sites, and 10% of the way to the tetragonal phase."}, "what_explains_them_in_r²SCAN+rVV10": {"angles_deg": [89.5, 89.7, 90.0], "volume_per_cation_site_A3": 34.49, "density_g_per_cm3": 5.832, "by_element": {"Ca": {"coordination": 6.5, "bond_A": 2.338, "bader_charge_e": 1.59, "mean_born_charge_e": 2.54, "shift_against_O_pm_per_MV_per_cm": 3.63}, "Zr": {"coordination": 6.2, "bond_A": 2.143, "bader_charge_e": 2.69, "mean_born_charge_e": 5.38, "shift_against_O_pm_per_MV_per_cm": 3.45}, "O": {"coordination": 3.1, "bond_A": 2.147, "bader_charge_e": -1.35, "mean_born_charge_e": -2.69}}, "mean_stress_in_the_plane_GPa": 4.9, "anions'_mean_tetragonal_shift_along_a_b_c_A": [0.3, 0.01, 0.01], "vacancies'_and_guest_anions'_sites": [{"what": "anion vacancy", "bonded_sites": ["Ca", "Zr", "Zr", "Zr"], "nearest_dopant_A": 2.1}], "effective_polar_frequency_per_cm": 176, "ions'_part_of_the_permittivity_33": {"linear": 76.9, "between fields of ±1 MV/cm": 78.5}}}, "monoclinic (P2₁/c)": {"orientation": "It has its long axis (when stress-free) along the film's normal and its twofold axis in the film's plane.", "mean_static_permittivity": {"r²SCAN+rVV10": 20.3, "r²SCAN": 20.8, "PBEsol": 21.2, "LDA": 19.8}, "static_permittivity_normal_to_the_film": {"r²SCAN+rVV10": 16.8, "r²SCAN": 17.4, "PBEsol": 17.5, "LDA": 16.3}, "static_permittivity's_principal_values": {"r²SCAN+rVV10": [16.5, 21.9, 22.4], "r²SCAN": [17.1, 22.6, 22.9], "PBEsol": [17.3, 23.0, 23.4], "LDA": [16.1, 21.2, 22.0]}, "mean_optical_permittivity": {"r²SCAN+rVV10": 4.84, "r²SCAN": 4.81, "PBEsol": 5.25, "LDA": 5.24}, "gap_eV": {"r²SCAN+rVV10": 4.12, "r²SCAN": 4.16, "PBEsol": 3.64, "LDA": 3.63, "HSE06": 5.23}, "lattice_constants_A": {"r²SCAN+rVV10": [5.326, 5.115, 5.253], "r²SCAN": [5.341, 5.127, 5.287], "PBEsol": [5.312, 5.105, 5.259], "LDA": [5.266, 5.07, 5.21]}, "what_explains_them_in_r²SCAN+rVV10": {"angles_deg": [99.0, 90.0, 90.0], "volume_per_cation_site_A3": 35.34, "density_g_per_cm3": 5.691, "by_element": {"Ca": {"coordination": 5.9, "bond_A": 2.284, "bader_charge_e": 1.57, "mean_born_charge_e": 2.55, "shift_against_O_pm_per_MV_per_cm": 0.49}, "Zr": {"coordination": 6.7, "bond_A": 2.146, "bader_charge_e": 2.68, "mean_born_charge_e": 5.26, "shift_against_O_pm_per_MV_per_cm": 0.49}, "O": {"coordination": 3.4, "bond_A": 2.149, "bader_charge_e": -1.34, "mean_born_charge_e": -2.63}}, "mean_stress_in_the_plane_GPa": 2.9, "vacancies'_and_guest_anions'_sites": [{"what": "anion vacancy", "bonded_sites": ["Ca", "Zr", "Zr"], "nearest_dopant_A": 2.1}], "effective_polar_frequency_per_cm": 336, "ions'_part_of_the_permittivity_33": {"linear": 12.2, "between fields of ±1 MV/cm": 12.2}}}}, "changes": {"from": "ZrO2 with Ca on 3.12% of the cation sites and compensating vacancies on 1.56% of the O sites, as a (001) film at 0% biaxial strain", "the polar phase's static permittivity normal to the film": {"r²SCAN+rVV10": 0.8, "r²SCAN": 1.0, "PBEsol": 0.8, "LDA": 0.3, "methods_agree_on_the_sign": "too close to tell"}, "the polar phase's e33, in C/m²": {"r²SCAN+rVV10": -0.3, "r²SCAN": -0.33, "PBEsol": -0.3, "LDA": -0.25, "methods_agree_on_the_sign": "yes"}, "the polar phase's d33 with its plane clamped, in pm/V": {"r²SCAN+rVV10": -1.02, "r²SCAN": -1.09, "PBEsol": -1.06, "LDA": -0.95, "methods_agree_on_the_sign": "yes"}, "the tetragonal phase's static permittivity normal to the film, with its fourfold axis in the film's plane": {"r²SCAN+rVV10": 15.6, "LDA": 10.2, "methods_agree_on_the_sign": "yes"}, "the monoclinic phase's static permittivity normal to the film, with its long axis (when stress-free) along the film's normal and its twofold axis in the film's plane": {"r²SCAN+rVV10": 0.4, "r²SCAN": 0.6, "PBEsol": 0.5, "LDA": 0.3, "methods_agree_on_the_sign": "yes"}}, "r²SCAN+rVV10_structure_of_the_polar_phase": {"cell_A": [[10.651, 0.0, 0.0], [0.0, 10.231, 0.0], [-0.005, 0.012, 10.143]], "fractional_positions": {"Ca": "0.9872 0.9899 0.9941", "Zr": "0.9837 0.9915 0.5012; 0.0139 0.7587 0.7523; 0.0132 0.7584 0.2486; 0.9847 0.4885 0.9970; 0.9824 0.4964 0.5040; 0.0138 0.2578 0.7472; 0.0086 0.2673 0.2679; 0.7667 0.9910 0.7497; 0.7669 0.9914 0.2480; 0.7373 0.7599 0.0020; 0.7345 0.7596 0.5002; 0.7639 0.4910 0.7514; 0.7645 0.4942 0.2481; 0.7338 0.2547 0.0004; 0.7313 0.2557 0.4999; 0.4843 0.9897 0.0009; 0.4830 0.9903 0.5012; 0.5165 0.7575 0.7505; 0.5150 0.7588 0.2514; 0.4897 0.4955 0.9986; 0.4843 0.4925 0.4981; 0.5161 0.2572 0.7488; 0.5148 0.2567 0.2503; 0.2623 0.9871 0.7546; 0.2625 0.9892 0.2533; 0.2345 0.7568 0.0002; 0.2327 0.7578 0.5001; 0.2646 0.4948 0.7463; 0.2644 0.4919 0.2464; 0.2525 0.2617 0.9892; 0.2362 0.2564 0.4987", "O": "0.8612 0.8511 0.8696; 0.8855 0.8564 0.6234; 0.8637 0.8600 0.3768; 0.8763 0.8445 0.1297; 0.9331 0.5875 0.8211; 0.8160 0.5928 0.5731; 0.9308 0.5917 0.3240; 0.8158 0.5860 0.0680; 0.8637 0.3543 0.8758; 0.8847 0.3584 0.6249; 0.8623 0.3585 0.3772; 0.8918 0.3557 0.1271; 0.9256 0.0952 0.8023; 0.8132 0.0885 0.5632; 0.9352 0.0915 0.3177; 0.8182 0.0998 0.0793; 0.6130 0.8927 0.8760; 0.6346 0.8915 0.6248; 0.6124 0.8919 0.3755; 0.6336 0.8948 0.1249; 0.6807 0.6559 0.8221; 0.5661 0.6582 0.5700; 0.6819 0.6580 0.3213; 0.5677 0.6591 0.0737; 0.6138 0.3921 0.8734; 0.6354 0.3915 0.6242; 0.6123 0.3922 0.3740; 0.6389 0.3902 0.1244; 0.6775 0.1556 0.8232; 0.5654 0.1565 0.5730; 0.6803 0.1579 0.3218; 0.5619 0.1575 0.0720; 0.3666 0.8562 0.8766; 0.3839 0.8579 0.6271; 0.3635 0.8559 0.3767; 0.3867 0.8581 0.1261; 0.4324 0.5930 0.8213; 0.3173 0.5922 0.5706; 0.4305 0.5901 0.3185; 0.3160 0.5863 0.0691; 0.3685 0.3608 0.8684; 0.3870 0.3567 0.6204; 0.3610 0.3573 0.3701; 0.3918 0.3591 0.1202; 0.4232 0.0977 0.8292; 0.3148 0.0922 0.5761; 0.4291 0.0922 0.3248; 0.3033 0.0911 0.0752; 0.1231 0.8811 0.8702; 0.1336 0.8939 0.6237; 0.1123 0.8906 0.3761; 0.1403 0.8826 0.1300; 0.1807 0.6521 0.8236; 0.0677 0.6581 0.5745; 0.1829 0.6553 0.3240; 0.0706 0.6460 0.0777; 0.1180 0.3898 0.8757; 0.1375 0.3908 0.6243; 0.1126 0.3975 0.3767; 0.1364 0.3565 0.1246; 0.1701 0.1487 0.8391; 0.0660 0.1616 0.5672; 0.1766 0.1567 0.3196"}}, "run_times": ["one phase's search with PET-MAD, and its r²SCAN+rVV10 relaxations in our DFT code, 6 runs (95 atoms): 560 to 1,906 s each on 4 vCPUs (AMD EPYC).", "one phase's r²SCAN+rVV10 relaxations in our DFT code as a clamped film, with starts and steps from PET-MAD, 3 runs (95 atoms): 173 to 376 s each on 8 vCPUs (AMD EPYC).", "r²SCAN+rVV10 relaxations and responses to fields and strains, for 3 phases, in our DFT code (95 atoms): 3,238 s on 16 vCPUs (AMD EPYC).", "the phases relaxed again in r²SCAN, in our DFT code, with steps from PET-MAD (95 atoms): 509 s on 8 vCPUs (AMD EPYC).", "r²SCAN relaxations and responses to fields and strains, for 2 phases, in our DFT code (95 atoms): 1,169 s on 16 vCPUs (AMD EPYC).", "the phases relaxed again in PBEsol, in our DFT code, with steps from PET-MAD (95 atoms): 369 s on 8 vCPUs (AMD EPYC).", "PBEsol relaxations and responses to fields and strains, for 2 phases, in our DFT code (95 atoms): 1,033 s on 16 vCPUs (AMD EPYC).", "the phases relaxed again in LDA, in our DFT code, with steps from PET-MAD (95 atoms): 185 s on 8 vCPUs (Intel Xeon).", "LDA relaxations and responses to fields and strains, for 3 phases, in our DFT code (95 atoms): 995 s on 16 vCPUs (AMD EPYC).", "HSE06 single points in our DFT code, with a search for lower electronic states (95 atoms): 34 s on one H200."]}